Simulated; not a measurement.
{"material": "amorphous SiO₂/largely crystalline HfO₂ with an oxide layer of 75% Gd and 25% Dy", "family": "dipole layers between amorphous silica and largely crystalline hafnia", "design": {"dopant": "Dy", "codopant": "Gd", "share": 75}, "added_cations_1e14_per_cm2": {"Dy": 1.81, "Gd": 5.44}, "method": "Learned potentials made this structure. NEP89 quenched the two films, and PET-MAD relaxed them, and then, with every mass set to 25 u, melted the middle of the stack at 5000 K, held it at 3200 K for 4.5 ps, cooled it to 1400 K in 9 ps and then to 100 K, and relaxed it. r²SCAN in VASP at 420 eV (PAW, Γ point, dipole correction) then relaxed it for up to 12 steps, towards 0.12 eV/Å. Atoms tagged 0 stayed where the potentials put them, and those tagged 2 moved as one body. A threshold shift is the vacuum step of a blank, which is the same stack with a layer of HfO₂, less this stack's. The learned potential is poor for open 4f shells, so it melted Y in place of Dy, and only the DFT relaxation tells the two apart. There Dy is trivalent, with its 4f electrons held in the core, so their levels are left out of the gap. The learned potential is poor for open 4f shells, so it melted Y in place of Gd, and only the DFT relaxation tells the two apart. There Gd is trivalent, with its 4f electrons held in the core, so their levels are left out of the gap. Our DFT code has no PAW file of Eu, Gd or Yb with 4f in the core, so VASP calculated these cells. The undoped ones are our DFT code's.", "check_against_measurements": "This method missed its check: for six elements, differences between mean shifts were 0.32 V off, where 0.25 was allowed and predicting no change gives 0.44. That supports a large change's direction, and not its size. The other quantities are unchecked. Measured with Dy alone, in other stacks: about −0.25 V from a 1 nm cap, of which an unknown share reached the interface (Van Elshocht et al., Journal of Vacuum Science and Technology B 27, 209, 2009). Measured with Gd alone, in other stacks: about −0.35 V from a cap of unknown dose, though +0.11 V without the gate's silicon overlayer (Caraveo-Frescas et al., Applied Physics Letters, 2012).", "limits": "There is no silicon channel, gate metal or fixed charge, and the layer was put at the interface by hand. The potentials have no explicit long-range electrostatics. PET-MAD's energies favour large dipoles more than r²SCAN's do, so it probably exaggerates differences between layers. The slab's free faces can set its gap. The melt's height is fixed by an assumed volume for each oxide, which the added thickness mostly repeats.", "note": "This is one small glass. Its step scatters from glass to glass by 0.6 to 1.2 V, depending on the layer, so only the mean of many is a prediction. A state's shares are of its weight inside VASP's PAW spheres, and another division would give other shares.", "caution": "Some of these results are doubtful; see the notes after them.", "zero_of_the_shifts": "The blank only adds HfO₂ to HfO₂, which should shift nothing, yet its vacuum step lies 0.26 ± 0.05 V from that of the stack with no layer, for an unknown cause. So the zero of these shifts is unsure by about that much, and those from the blank were mostly more negative than the measured ones.", "threshold_shift_of_all_cells_V": {"mean": -0.475, "standard_error": 0.069, "cells": 128, "mean_from_the_stack_with_no_layer": -0.21}, "r2SCAN": {"vacuum_step_hafnia_less_silica_eV": -1.652, "slab_gap_eV": 3.878, "highest_filled_state_shares": {"Si": 0.01, "O": 0.85, "Hf": 0.0, "Dy": 0.1, "Gd": 0.04}, "lowest_empty_state_shares": {"Si": 0.0, "O": 0.15, "Hf": 0.85, "Dy": 0.0, "Gd": 0.0}, "threshold_shift_V": 0.125, "largest_force_left_eV_per_angstrom": 0.142, "dopants": {"Dy": {"effective_coordination_number": 4.49, "oxygen_bond_angstrom": 2.224, "share_of_its_oxygens_on_Si": 0.78, "share_of_its_oxygens_on_Hf": 0.11}, "Gd": {"effective_coordination_number": 5.32, "oxygen_bond_angstrom": 2.291, "share_of_its_oxygens_on_Si": 0.66, "share_of_its_oxygens_on_Hf": 0.45}}, "Si_O_Si_bridges": 38, "oxygens_on_one_Si": 20, "O_O_bonds": 0}, "structure_from_the_learned_potentials": {"cell_angstrom": [10.5, 10.5, 29.0], "elements": "Si Si O O Si O Si O Si Si O O O O O O Si O O Si O O Si O O O O O Si O O O O Si O O Si Si O O Si O Si Si O O Si Si O O O O O O Si O O O O O O O Si O O Si O Si Si O O Si O O O Hf Hf O Hf Hf O Hf Hf O O O O O O Hf O O O O O O O O O Hf Hf O O O Hf Hf O O O Hf O O O O Hf O Hf O O Hf Hf O Hf Hf Hf Hf O O O O O Hf O Hf O O O O O Hf O O O Hf O O O Dy O O Dy Gd O O O O Gd Gd O Gd O O Gd Gd", "tags": "10101111000111100010000110110000000110011110001110101001110001100001000111221222111212212211122122212112111212222121112212112121112222112121112211111111111111111111", "positions_angstrom": [[8.578, 1.773, 12.792], [3.743, 7.962, 6.071], [8.458, 9.352, 16.22], [6.683, 7.696, 7.966], [9.989, 4.041, 11.458], [1.191, 7.727, 9.446], [8.154, 6.709, 11.375], [2.683, 5.604, 9.082], [7.82, 4.75, 7.124], [2.595, 2.684, 7.401], [5.491, 1.182, 6.238], [0.996, 9.859, 12.322], [0.253, 3.02, 16.176], [7.99, 7.177, 12.909], [5.342, 6.782, 18.118], [7.615, 5.301, 8.643], [2.109, 6.927, 8.381], [10.08, 1.79, 8.237], [6.738, 6.642, 10.47], [6.416, 6.373, 8.851], [4.412, 10.348, 8.2], [3.906, 3.559, 7.72], [4.159, 0.345, 6.663], [3.004, 1.925, 12.983], [7.293, 1.806, 16.051], [9.396, 4.462, 6.961], [5.39, 3.293, 14.978], [4.063, 1.372, 10.473], [6.806, 7.455, 6.355], [1.114, 6.364, 7.249], [6.284, 1.548, 8.734], [2.072, 2.208, 8.837], [2.573, 7.153, 5.219], [4.028, 4.717, 8.841], [5.128, 5.672, 8.188], [0.21, 3.761, 9.961], [10.158, 8.298, 9.465], [6.64, 1.864, 7.169], [7.368, 5.939, 6.099], [8.87, 2.881, 11.664], [10.442, 0.063, 11.33], [9.111, 5.366, 11.437], [0.244, 4.611, 16.501], [9.496, 8.738, 6.427], [3.752, 9.564, 5.771], [1.523, 3.654, 6.727], [1.316, 9.575, 13.911], [0.519, 2.274, 9.399], [4.314, 4.158, 10.3], [0.493, 5.216, 5.031], [7.033, 1.806, 13.297], [6.892, 3.44, 6.892], [5.672, 10.1, 10.709], [9.544, 8.254, 7.988], [1.056, 6.641, 5.657], [9.159, 7.676, 10.526], [10.282, 9.843, 9.914], [0.689, 1.447, 10.803], [3.296, 7.754, 7.636], [2.926, 1.389, 6.51], [8.011, 1.134, 6.771], [9.04, 0.355, 12.083], [6.271, 1.961, 14.787], [10.473, 7.84, 5.474], [5.292, 7.533, 5.739], [9.605, 1.288, 6.743], [10.063, 10.273, 6.361], [5.161, 0.563, 9.524], [0.107, 3.94, 6.023], [7.954, 8.522, 5.884], [10.096, 2.412, 5.635], [5.5, 7.231, 16.522], [2.853, 4.049, 18.405], [0.419, 7.512, 18.402], [1.952, 4.0, 22.152], [8.672, 0.499, 23.534], [7.048, 2.284, 18.521], [4.67, 7.505, 21.958], [3.425, 0.501, 23.543], [6.086, 2.251, 22.433], [7.945, 7.54, 18.384], [1.802, 9.176, 18.621], [2.047, 2.07, 18.369], [9.923, 4.003, 21.947], [0.594, 2.392, 20.055], [9.922, 0.502, 21.951], [4.721, 2.254, 23.91], [5.773, 9.134, 20.196], [4.671, 0.505, 21.955], [0.839, 5.751, 22.433], [0.563, 5.692, 20.378], [2.962, 9.395, 14.026], [8.528, 9.464, 19.719], [9.92, 7.502, 21.948], [1.951, 7.503, 22.153], [0.583, 0.52, 18.179], [9.969, 2.254, 23.907], [7.529, 9.252, 23.957], [7.529, 5.747, 23.962], [7.35, 9.478, 17.893], [6.086, 9.251, 22.435], [3.307, 5.729, 20.217], [5.848, 2.276, 20.244], [2.279, 2.252, 23.969], [9.498, 7.648, 19.824], [9.742, 0.617, 19.781], [3.259, 9.185, 20.085], [2.28, 9.252, 23.968], [2.92, 7.403, 18.334], [3.424, 7.501, 23.545], [7.201, 0.501, 22.142], [4.671, 4.009, 21.958], [1.951, 0.501, 22.155], [3.35, 2.142, 19.943], [0.838, 2.251, 22.437], [2.907, 2.195, 16.415], [7.085, 5.714, 18.576], [5.875, 5.667, 20.269], [9.97, 9.248, 23.908], [8.675, 7.498, 23.534], [9.596, 4.033, 19.842], [7.528, 2.249, 23.956], [4.565, 0.353, 19.833], [4.413, 7.47, 19.861], [0.838, 9.25, 22.436], [1.784, 5.809, 18.821], [7.201, 4.001, 22.143], [5.55, 8.861, 16.645], [5.877, 0.534, 18.244], [8.464, 0.808, 18.077], [7.198, 7.499, 22.15], [3.424, 4.001, 23.544], [9.97, 5.749, 23.904], [8.674, 3.999, 23.532], [8.546, 5.787, 20.048], [3.17, 0.344, 18.272], [4.721, 5.752, 23.919], [1.804, 5.248, 16.33], [2.278, 5.752, 23.964], [4.379, 3.949, 19.88], [0.5, 9.331, 20.29], [8.5, 2.282, 20.062], [4.723, 9.254, 23.914], [6.084, 5.749, 22.441], [8.142, 4.003, 18.247], [9.521, 1.995, 14.067], [5.549, 3.898, 18.14], [2.184, 7.345, 15.62], [0.775, 3.866, 12.463], [6.915, 6.527, 16.167], [4.463, 0.312, 12.47], [8.689, 7.352, 14.953], [4.258, 6.531, 15.735], [0.181, 4.583, 18.155], [2.169, 9.158, 16.621], [0.536, 8.218, 14.395], [4.079, 4.146, 16.384], [9.433, 0.916, 16.055], [5.245, 0.679, 14.582], [3.794, 0.043, 16.1], [9.803, 5.649, 15.744], [0.877, 0.364, 14.805], [2.785, 2.983, 11.137], [1.25, 2.457, 14.21]]}, "structure_after_r2SCAN": {"cell_angstrom": [10.5, 10.5, 29.0], "elements": "Si Si O O Si O Si O Si Si O O O O O O Si O O Si O O Si O O O O O Si O O O O Si O O Si Si O O Si O Si Si O O Si Si O O O O O O Si O O O O O O O Si O O Si O Si Si O O Si O O O Hf Hf O Hf Hf O Hf Hf O O O O O O Hf O O O O O O O O O Hf Hf O O O Hf Hf O O O Hf O O O O Hf O Hf O O Hf Hf O Hf Hf Hf Hf O O O O O Hf O Hf O O O O O Hf O O O Hf O O O Dy O O Dy Gd O O O O Gd Gd O Gd O O Gd Gd", "tags": "10101111000111100010000110110000000110011110001110101001110001100001000111221222111212212211122122212112111212222121112212112121112222112121112211111111111111111111", "positions_angstrom": [[8.628, 1.809, 12.617], [3.743, 7.962, 6.071], [8.372, 9.126, 15.969], [6.683, 7.696, 7.966], [10.072, 4.128, 11.404], [1.196, 7.725, 9.453], [8.168, 6.757, 11.313], [2.685, 5.602, 9.087], [7.82, 4.75, 7.124], [2.595, 2.684, 7.401], [5.491, 1.182, 6.238], [0.981, 9.758, 12.1], [0.297, 2.699, 16.179], [7.894, 7.213, 12.826], [5.237, 6.469, 17.709], [7.615, 5.301, 8.643], [2.109, 6.927, 8.381], [10.08, 1.79, 8.237], [6.745, 6.656, 10.451], [6.416, 6.373, 8.851], [4.412, 10.348, 8.2], [3.906, 3.559, 7.72], [4.159, 0.345, 6.663], [3.016, 1.74, 12.888], [7.231, 1.706, 15.811], [9.396, 4.462, 6.961], [5.333, 3.132, 14.622], [4.095, 1.321, 10.423], [6.806, 7.455, 6.355], [1.114, 6.364, 7.249], [6.284, 1.548, 8.734], [2.072, 2.208, 8.837], [2.573, 7.153, 5.219], [4.028, 4.717, 8.841], [5.128, 5.672, 8.188], [0.255, 3.836, 9.897], [10.177, 8.334, 9.441], [6.64, 1.864, 7.169], [7.368, 5.939, 6.099], [8.937, 2.977, 11.561], [10.458, 0.085, 11.178], [9.213, 5.474, 11.403], [0.188, 4.342, 16.22], [9.496, 8.738, 6.427], [3.752, 9.564, 5.771], [1.523, 3.654, 6.727], [1.306, 9.406, 13.665], [0.52, 2.334, 9.371], [4.383, 4.174, 10.288], [0.493, 5.216, 5.031], [7.089, 1.819, 13.068], [6.892, 3.44, 6.892], [5.696, 10.001, 10.618], [9.544, 8.254, 7.988], [1.056, 6.641, 5.657], [9.158, 7.792, 10.532], [10.327, 9.911, 9.744], [0.689, 1.503, 10.774], [3.296, 7.754, 7.636], [2.926, 1.389, 6.51], [8.011, 1.134, 6.771], [9.049, 0.394, 11.896], [6.265, 1.838, 14.491], [10.473, 7.84, 5.474], [5.292, 7.533, 5.739], [9.605, 1.288, 6.743], [10.063, 10.273, 6.361], [5.201, 0.53, 9.49], [0.107, 3.94, 6.023], [7.954, 8.522, 5.884], [10.096, 2.412, 5.635], [5.448, 6.972, 16.14], [2.764, 3.846, 18.035], [0.378, 7.304, 17.936], [1.933, 3.78, 21.697], [8.653, 0.279, 23.079], [6.983, 2.065, 18.076], [4.651, 7.285, 21.503], [3.406, 0.281, 23.088], [6.067, 2.031, 21.978], [7.902, 7.293, 17.992], [1.76, 8.967, 18.22], [1.938, 1.874, 17.927], [9.904, 3.783, 21.493], [0.541, 2.17, 19.619], [9.902, 0.282, 21.496], [4.702, 2.035, 23.455], [5.773, 8.913, 19.648], [4.652, 0.285, 21.501], [0.82, 5.531, 21.978], [0.509, 5.56, 19.972], [2.953, 9.215, 13.723], [8.521, 9.188, 19.365], [9.901, 7.282, 21.494], [1.932, 7.283, 21.698], [0.474, 0.275, 17.761], [9.95, 2.034, 23.453], [7.51, 9.032, 23.502], [7.509, 5.527, 23.508], [7.242, 9.24, 17.648], [6.067, 9.031, 21.98], [3.273, 5.523, 19.819], [5.796, 2.04, 19.814], [2.259, 2.032, 23.514], [9.482, 7.37, 19.39], [9.675, 0.377, 19.378], [3.249, 8.963, 19.662], [2.26, 9.032, 23.513], [2.87, 7.189, 17.932], [3.404, 7.282, 23.09], [7.182, 0.281, 21.687], [4.652, 3.789, 21.503], [1.932, 0.282, 21.7], [3.3, 1.941, 19.502], [0.819, 2.031, 21.982], [2.891, 2.003, 16.051], [7.04, 5.472, 18.145], [5.838, 5.456, 19.847], [9.951, 9.028, 23.453], [8.656, 7.278, 23.08], [9.516, 3.794, 19.44], [7.508, 2.029, 23.502], [4.476, 0.17, 19.395], [4.377, 7.244, 19.429], [0.818, 9.031, 21.982], [1.753, 5.609, 18.454], [7.182, 3.781, 21.688], [5.539, 8.588, 16.3], [5.721, 0.34, 17.774], [8.325, 0.526, 17.776], [7.178, 7.279, 21.695], [3.404, 3.781, 23.089], [9.951, 5.529, 23.45], [8.655, 3.779, 23.078], [8.496, 5.546, 19.627], [3.034, 0.146, 17.91], [4.702, 5.532, 23.465], [1.727, 4.975, 15.922], [2.259, 5.532, 23.509], [4.32, 3.727, 19.462], [0.484, 9.1, 19.867], [8.456, 2.057, 19.648], [4.704, 9.034, 23.459], [6.065, 5.529, 21.986], [8.09, 3.765, 17.846], [9.556, 1.959, 13.917], [5.495, 3.674, 17.754], [2.134, 7.107, 15.289], [0.848, 3.903, 12.41], [6.842, 6.183, 15.87], [4.368, 0.049, 12.294], [8.685, 7.134, 14.8], [4.208, 6.352, 15.292], [0.092, 4.499, 17.841], [2.167, 8.943, 16.247], [0.529, 8.031, 14.107], [4.051, 4.017, 16.012], [9.403, 0.653, 15.79], [5.334, 0.493, 14.261], [3.863, -0.168, 15.798], [9.706, 5.257, 15.381], [0.849, 0.171, 14.567], [2.85, 2.956, 11.11], [1.305, 2.312, 14.097]]}, "notes_on_the_results": {"known_limit": "Where our DFT code holds a lanthanide's 4f shell in the core, it uses pslibrary's PAW files with an added f projector. That projector was set by agreement with VASP, so a repeat in VASP isn't wholly independent. "}, "run_times": ["melt and quench of 2 cells with the learned potential PET-MAD, 64 runs (164 atoms): 1,963 to 4,196 s each on 4 vCPUs (AMD EPYC, Intel Xeon).", "r²SCAN relaxation in VASP, 128 runs (164 atoms): 984 to 3,728 s each on 16 vCPUs (AMD EPYC, Intel Xeon).", "HSE06 single point in VASP, 4 runs (164 atoms): 1,331 to 1,927 s each on 16 vCPUs (AMD EPYC, Intel Xeon)."]}